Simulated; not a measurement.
{"formula": "LiMg4Os2H13", "space_group": "P6_3/mmc", "property": "large polarons", "method": {"name": "r²SCAN, by Fröhlich's model and Feynman's solution of it, from the band masses, the Born charges and the vibrations at Γ", "program": "dft", "known_error": "In our tests on six simple semiconductors and halides, the electrons' coupling lay within 20% of the value that follows from measurements in five (listed by Devreese, arXiv:cond-mat/0004497) and was half of it in CuCl (whose measured phonon we took from memory), and holes, edges of d or f bands and compounds of Pb, Bi or Po weren't tested."}, "notes": ["Spin–orbit coupling is left out. Where an edge is made of the levels of Os, other than s levels, it can change that carrier's mass severalfold, and the other values change with the mass.", "Masses are in electron masses, at the polar phonons' energy from each band edge, and α is the Fröhlich coupling. The model leaves out short-range forces, which can trap a carrier whatever its α.", "Here k is in the reciprocal vectors of the cell that is given.", "The remaining notes are on the crystal's structure and ground state.", "The gap in r²SCAN is typically 20 to 30% too narrow, by our tests.", "With spin–orbit coupling a gap in r²SCAN is usually too narrow, so it needn't be nearer the real one than the gap without."], "values": {"electron_frohlich_coupling": 3.05, "electron_polaron_binding_meV": 154, "electron_polaron_mass_m_e": 1.9, "hole_frohlich_coupling": null, "hole_polaron_binding_meV": null, "hole_polaron_mass_m_e": null, "mean_longitudinal_polar_phonon_meV": 48}, "structure": {"cell": {"a": 4.696, "c": 18.359}, "sites": [["Li", "2c", "1/3", "2/3", 0.25], ["Mg", "4e", 0, 0, 0.1493], ["Mg", "4f", "1/3", "2/3", 0.5525], ["Os", "4f", "1/3", "2/3", 0.1046], ["H", "2b", 0, 0, 0.25], ["H", "12k", 0.1648, 0.3296, 0.0514], ["H", "12k", 0.4992, 0.9984, 0.1604]], "relaxed_in": "r²SCAN", "starting_structure": "a calculated one from the Materials Project"}, "ground_state": {"method": "r²SCAN", "program": "dft", "energy_above_hull_meV_per_atom": 0, "magnetic_order": "none"}, "notes_on_the_results": {"notes": ["ε∞ is 4.18 and ε₀ is 15.5, and 1/ε∞ − 1/ε₀, as a mean over directions, is 0.172. The longitudinal polar modes that screen most lie between 31 and 106 meV. One mean stands for them only roughly.", "Electrons, at M: the conductivity mass is 0.94, and α uses ⟨√m⟩² = 1.0. Summed over the polar modes, α is 3.05, and with a mean phonon of 48 meV the length √(ħ/2mω) is 8.8 Å. The polaron is bound by 154 meV, and its mass is 1.9. By direction and band, the masses run from about 0.58 to 1.9 or more, so one mass stands for them only roughly.", "Holes, at M: the conductivity mass is 8.3, and α uses ⟨√m⟩² = 5.6. Summed over the polar modes, α is 7.15, and with a mean phonon of 48 meV the length √(ħ/2mω) is 3.7 Å. The polaron is bound by 402 meV, and its mass is 150. By direction and band, the masses run from about 2.9 to 15 or more, so one mass stands for them only roughly. The polaron's binding and mass are unsure, since so strongly coupled a carrier may well trap itself and hop, which a large polaron's model doesn't describe. Many carriers would lie further from the edge than the band was followed, so the conductivity mass and the polaron's mass are rough. None of these numbers for the holes counts as a value, since in r²SCAN another valley at a point near k = (0.28, 0.21, 0), or a flat stretch of the band, lies within 0.05 eV of their edge, and the model leaves that out.", "Each band within 0.12 eV of an edge is calculated out to 0.4 Å⁻¹ from it, and interpolated smoothly between the calculated directions. The conductivity mass is from the carriers' mean squared speed in those bands, by Boltzmann's weights. Their kT is set to two fifths of the phonons' energy, so that a parabolic band's current would be carried at that energy.", "For the coupling and the range of masses, a band is taken as a parabola in each direction, which understates α and the polaron's mass where it flattens further out. Where it doesn't reach the phonons' energy, the parabola is fitted where it comes nearest to that, and is rough. In the coupling, a split-off band counts by its Boltzmann factor at 300 K, or is left out if it's over 0.04 eV away and flat in some direction. A polaron's mass is the conductivity mass times the factor that Feynman's whole solution gives for the ellipsoid that best fits its band."]}, "run_times": {"this_property": ["r²SCAN DFPT Γ-point phonons, permittivity and Born charges with their ground state (40 atoms, 50 k-points, further k-points of its own for the field's response): 68 s on 16 vCPUs (AMD EPYC).", "r²SCAN single point with band energies, 3 runs (40 atoms, 50 k-points): from 7 s (bands at 14 k-points) to 10 s (bands at 49 k-points) on 16 vCPUs (AMD EPYC), summing to 26 s.", "r²SCAN single point with band energies (40 atoms, 50 k-points, bands at 4 k-points): 21 s on 4 vCPUs (Intel Xeon).", "Together these used 26 vCPU-minutes."]}}